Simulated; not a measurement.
{"formula": "Cs3GeF7", "space_group": "P4/mbm", "property": "effective masses", "method": {"name": "r²SCAN without spin–orbit coupling or phonons, as the bare bands' conductivity masses, averaged over each edge's carriers at 300 K", "program": "The DFT code and BoltzTraP2 26.3.1", "known_error": "We have no test on bands as narrow as its holes', whose masses depend strongly on the functional, and whose real carriers often hop as small polarons, while in our tests the electrons' masses of 12 semiconductors were 8% off HSE06's."}, "notes": ["A carrier's mass is the harmonic mean over directions.", "The distance to the next band is the least at one k-point, among the states within 0.1 eV of the edge.", "Values are capped at 50 mₑ. A heavier mass is only rough, and the interpolation's noise can make it far too light.", "The remaining notes are on the crystal's structure and ground state.", "The gap of a halide in r²SCAN is typically 25 to 35% too narrow, by our tests."], "values": {"electron_mass_mₑ": 0.57, "electron_masses_by_direction_mₑ": {"in the ab plane": 0.57, "along c": 0.58}, "electron_density_of_states_mass_mₑ": 0.56, "effective_density_of_conduction_states_at_300_K_per_cm3": 1.1e+19, "conduction_bottom_at": "Γ", "distance_to_the_next_conduction_band_eV": 1.1, "hole_mass_mₑ": 3.1, "hole_masses_by_direction_mₑ": {"in the ab plane": 2.1, "along c": "over 50"}, "hole_density_of_states_mass_mₑ": 16, "effective_density_of_valence_states_at_300_K_per_cm3": 1.6e+21, "valence_top_at": "Γ", "distance_to_the_next_valence_band_eV": 0.0}, "structure": {"cell": {"a": 8.349, "c": 6.26}, "sites": [["Cs", "2a", 0, 0, 0], ["Cs", "4h", 0.1924, 0.6924, 0.5], ["Ge", "2d", 0, 0.5, 0], ["F", "2b", 0, 0, 0.5], ["F", "4g", 0.1527, 0.6527, 0], ["F", "8k", 0.3924, 0.8924, 0.2054]], "relaxed_in": "r²SCAN", "starting_structure": "a measured one from the Crystallography Open Database"}, "ground_state": {"method": "r²SCAN", "program": "dft", "energy_above_hull_meV_per_atom": 0, "magnetic_order": "none"}, "notes_on_the_results": {"notes": ["Holes, whose edge lies at Γ: 2.12 mₑ in the ab plane and over 53 along c, with a harmonic mean of 3.12. Their density-of-states mass, with all bands and valleys, is 16.2 mₑ. Two bands meet at the edge."]}, "run_times": {"this_property": ["r²SCAN single point with band energies, 6 runs (22 atoms, 24 k-points): from 9 s (bands at 24 k-points) to 37 s (bands at 320 k-points) on 16 vCPUs (AMD EPYC), summing to 2.5 min.", "r²SCAN single point with band energies (22 atoms, 24 k-points, bands at 1 k-point): 10 s on 4 vCPUs (AMD EPYC).", "BoltzTraP2, band interpolation and Boltzmann transport (22 atoms, 7 bands, 667 irreducible k-points): 16 s on 4 vCPUs (Intel Xeon).", "Together these used 43 vCPU-minutes."]}}